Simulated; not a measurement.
{"formula": "PtRu2(NH3)10Cl10", "space_group": "C2/m", "property": "relaxed structure and formation energy", "method": {"name": "r²SCAN+rVV10", "program": "dft", "known_error": "On molecular and organic crystals with hydrogen in our tests, none with a Hubbard U, it put 14 formation energies 0.1 eV per atom below their measured enthalpies, and made volumes 5% too small, on average. Its competing phases and elements may have used any of our builds. Put on one zero, their energies agreed within 0.13 meV per atom in nine of ten, but about one magnetic run in fifty ended in another state."}, "notes": ["A learned potential took the relaxation's first steps, and DFT finished it. No distortion of lower symmetry was looked for, except any that an order of spins or orbitals brings, so the crystal may be unstable against one.", "The values with spin–orbit coupling rest on a further run, with no atom moved and the spins started along c. All the others leave it out.", "The hull is built from a list of measured and predicted phases of these elements, in the same method. Most of those were relaxed by a learned potential and then loosely by DFT, which in a few left the potential's cell as it was.", "In our tests the cohesive energies of 22 transition metals missed by 0.4 eV per atom on average, and a compound carries its elements' errors in proportion.", "The formation energy leaves out zero-point energy, which matters with so much hydrogen, and in our tests those of compounds rich in N–H bonds lay 0.06 to 0.19 eV per atom below their measured enthalpies.", "The cohesive energy is relative to free atoms, and not to free molecules.", "A label such as N1 counts that element's sites, in the structure's order.", "Our list of phases has no other structure of this formula, so none was compared.", "Without a U, the gap in r²SCAN+rVV10 of a compound with moments on an open d shell can be several times too narrow.", "The magnetic orders were compared without spin–orbit coupling, which is strong on Ru, and can change which is lowest.", "r²SCAN+rVV10 can choose the wrong magnetic order, or give one to a crystal that really has none."], "caution": "Some of these results are doubtful; see the notes after them.", "structure": {"cell": {"a": 11.037, "b": 7.915, "c": 13.287, "beta": 99.38}, "sites": [["Pt", "2a", 0, 0, 0], ["Ru", "4i", 0.3265, 0, 0.6985], ["N", "4i", 0.5019, 0, 0.7873], ["N", "8j", 0.1135, 0.3088, 0.394], ["N", "8j", 0.2348, 0.3122, 0.2084], ["H", "4i", 0.4339, 0, 0.2611], ["H", "8j", 0.0186, 0.3973, 0.8339], ["H", "8j", 0.0216, 0.2829, 0.38], ["H", "8j", 0.1325, 0.344, 0.4691], ["H", "8j", 0.1584, 0.1968, 0.3888], ["H", "8j", 0.182, 0.2964, 0.1385], ["H", "8j", 0.18, 0.1556, 0.8057], ["H", "8j", 0.2577, 0.3031, 0.7567], ["Cl", "4g", 0, 0.2929, 0], ["Cl", "4i", 0.0102, 0, 0.1775], ["Cl", "4i", 0.1318, 0, 0.5983], ["Cl", "4i", 0.2144, 0, 0.0208], ["Cl", "4i", 0.3197, 0, 0.3776]], "relaxed_in": "r²SCAN+rVV10", "before_relaxation": {"source": "a calculated one from the Materials Cloud three-dimensional crystals database, as copied in the data set Massive Atomic Diversity", "space_group": "C2/m", "cell": {"a": 11.213, "b": 7.925, "c": 13.21, "beta": 98.86}, "sites": [["Pt", "2a", 0, 0, 0], ["Ru", "4i", 0.3226, 0, 0.6977], ["N", "4i", 0.4933, 0, 0.7848], ["N", "8j", 0.1196, 0.3115, 0.3965], ["N", "8j", 0.2352, 0.3142, 0.2078], ["H", "4i", 0.4403, 0, 0.2627], ["H", "8j", 0.0082, 0.3967, 0.8329], ["H", "8j", 0.0294, 0.28, 0.3802], ["H", "8j", 0.1342, 0.35, 0.4724], ["H", "8j", 0.1676, 0.2004, 0.3932], ["H", "8j", 0.1778, 0.2892, 0.1406], ["H", "8j", 0.1843, 0.1481, 0.8143], ["H", "8j", 0.2488, 0.2995, 0.7539], ["Cl", "4g", 0, 0.2918, 0], ["Cl", "4i", 0.0013, 0, 0.1766], ["Cl", "4i", 0.1334, 0, 0.6014], ["Cl", "4i", 0.2097, 0, 0.025], ["Cl", "4i", 0.3193, 0, 0.3745]]}}, "values": {"formation_energy_eV_per_atom": -0.61, "energy_above_hull_meV_per_atom": 46, "cohesive_energy_eV_per_atom": 3.45, "band_gap_eV": 0.31, "gap_is_direct": true, "least_direct_gap_eV": 0.31, "density_g_per_cm3": 2.67, "volume_Å3_per_atom": 10.8, "magnetic_order": "ferromagnetic", "kind_of_order_is_decided_in_this_method": false, "net_moment_μB_per_formula_unit": 2.0, "formation_energy_with_spin_orbit_eV_per_atom": -0.612, "band_gap_with_spin_orbit_eV": 0.36, "dimensions_of_bonding": 0, "is_polar": false, "nearest_neighbours_Å": {"N–H": 1.02, "Ru–N": 2.1, "H–Cl": 2.15, "Pt–Cl": 2.32, "Ru–Cl": 2.34}, "neighbours": {"Pt": "6 Cl (2 at 2.32 and 4 at 2.34 Å) [PtCl₆ octahedron]", "Ru": "5 N (1 at 2.10, 2 at 2.11 and 2 at 2.12 Å) and 1 Cl at 2.34 Å [RuN₅Cl octahedron]", "N1, N2 and N3": "3 H at 1.02 to 1.03 Å and 1 Ru at 2.10 to 2.12 Å", "H1": "1 N at 1.03 Å, facing 1 Cl at 2.15 Å (N–H···Cl 173°)", "H2, H4, H5, H6, H7 and H8": "1 N at 1.02 Å, facing 1 Cl at 2.37 to 2.49 Å (N–H···Cl 143 to 164°)", "H3": "1 N at 1.02 Å, facing 1 Cl at 2.81 Å (N–H···Cl 130°)", "Cl1, Cl2 and Cl4": "1 Pt at 2.32 to 2.34 Å", "Cl3": "1 Ru at 2.34 Å", "Cl5": "1 H at 2.15 Å"}, "lowest_mixture_of_other_formulas": [{"formula": "NH4Cl", "space_group": "P-43m", "share_of_atoms": 0.708, "formation_energy_eV_per_atom": -0.706, "structure_is_from": "the Materials Project"}, {"formula": "(NH4)2RuCl6", "space_group": "I4/mmm", "share_of_atoms": 0.201, "formation_energy_eV_per_atom": -0.763, "structure_is_from": "OQMD"}, {"formula": "N2", "space_group": "P4_2/mnm", "share_of_atoms": 0.047, "formation_energy_eV_per_atom": -0.047, "structure_is_from": "the Materials Project"}, {"formula": "RuPt", "space_group": "P4/nmm", "share_of_atoms": 0.038, "formation_energy_eV_per_atom": -0.038, "structure_is_from": "Alexandria"}, {"formula": "Ru", "share_of_atoms": 0.007}], "energy_above_that_mixture_meV_per_atom": 46}, "notes_on_the_results": {"notes": ["The lowest orders that were compared lie within 1 meV per magnetic atom of each other, so in this method the crystal would order only below about 10 K, if at all, unless other pairs of spins couple more strongly.", "The strongest bonds, judged by their lengths, form separate RuN₅H₁₅Cl and PtCl₆ groups and single Cl atoms, and the shortest contact between those is H–Cl at 2.15 Å. Between atoms other than H it is N–Cl at 3.18 Å.", "The formation energy is relative to fcc Pt, hcp Ru, N₂ molecules, H₂ molecules and Cl₂ molecules.", "The magnetic order is undecided, since the lowest states are too close to rank with confidence.", "The gap depends on the order: in r²SCAN+rVV10 and on the same k-points, another state, with opposed spins and no net moment, has a gap that is 0.05 eV wider.", "The band gap is direct, at the zone-boundary point k = (1, 0, 0). Both edges of the gap belong to the minority spin. Here k is in the reciprocal axes of the conventional cell.", "Spin–orbit coupling changes the gap by at most a third, and on average narrows the direct gaps by under a third of the least one, so the bands are taken not to be inverted by it."]}, "run_times": {"relaxation_and_ground_state": ["The learned potential PET-MAD, first guess at the structure, which DFT may not use (53 atoms): 14 s on 4 vCPUs (AMD EPYC).", "r²SCAN+rVV10 single point, 19 runs: from 7 s (53 atoms, 18 k-points, spin-polarised) to 54 s (106 atoms, 18 k-points, spin-polarised, light settings) on 16 vCPUs, summing to 8.2 min.", "r²SCAN+rVV10 relaxation, 3 runs (53 atoms, spin-polarised): from 27 s (36 k-points, 8 steps) to 68 s (72 k-points, 2 steps) on 16 vCPUs, summing to 2.7 min.", "r²SCAN+rVV10 single point with band energies, 3 runs (53 atoms, spin-polarised): from 17 s (72 k-points, bands at 11 k-points) to 28 s (72 k-points, bands at 73 k-points) on 16 vCPUs, summing to 69 s.", "r²SCAN+rVV10+SOC single point with band energies, 2 runs (53 atoms, 24 k-points): 47 s (with a search for the band edges over many further k-points) and 1.9 min (bands at 10 k-points) on 16 vCPUs.", "Together these used 3.9 vCPU-hours."]}}